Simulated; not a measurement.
{"formula": "InUBr6", "space_group": "C2/m", "property": "refractive index and optical absorption", "method": {"name": "r²SCAN+rVV10 by independent particles, moved to HSE06's gap, without excitons, local fields, phonons or spin–orbit coupling", "program": "dft", "known_error": "We have no test on magnets, and in our tests on 54 other crystals with direct gaps over 1.2 eV, it missed the refractive index measured below the gap by 3% on average."}, "notes": ["Spin–orbit coupling, which is left out, splits a partly filled f shell, and may change the gap and this spectrum markedly.", "The onsets share the error of HSE06's gap. We have no test on such magnets, and in our tests on four magnetic dioxides of actinides HSE06 missed the measured gap by 0.3 eV on average.", "The remaining notes are on the crystal's structure and ground state.", "A partly filled 5f shell has several states in r²SCAN, and a calculation can end in one that is up to 0.1 eV per atom above the lowest, with another gap and another ranking of the magnetic orders.", "The ground state's moments on uranium are the spins alone, without the orbital moments that spin–orbit coupling brings. The real moments on uranium, and their order, may be quite different, or they may vanish.", "r²SCAN puts the filled 5f levels of uranium too high and the empty ones too low, so the real gap may be much wider than r²SCAN's, as it was by 1.5 to 2 eV in our tests of three dioxides.", "r²SCAN+rVV10 can choose the wrong magnetic order, or give one to a crystal that really has none."], "structure": {"cell": {"a": 7.507, "b": 11.244, "c": 7.027, "beta": 104.61}, "sites": [["In", "2a", 0, 0, 0], ["U", "2d", 0, 0.5, 0.5], ["Br", "4i", 0.2347, 0, 0.6945], ["Br", "8j", 0.1885, 0.3332, 0.747]], "relaxed_in": "r²SCAN+rVV10", "starting_structure": "a calculated one from the Alexandria database"}, "values": {"refractive_index_at_long_wavelengths": 2.34, "electronic_permittivity": 5.45, "refractive_index_at_589_nm": 1.59, "refractive_index_at_589_nm_by_polarisation": {"at 34° from c": 0.93, "at 48° from a": 2.11, "along b": 2.18}, "birefringence_at_long_wavelengths": 0.533, "birefringence_at_589_nm": 1.25, "abbe_number": null, "onset_of_direct_absorption_at_1_per_μm_eV": 1.51, "onset_above_band_gap_eV": 0.02, "onset_of_direct_absorption_at_10_per_μm_eV": 1.68, "direct_absorption_at_589_nm_per_μm": 20, "efficiency_of_an_ideal_solar_cell_0.5_μm_thick_by_direct_absorption_percent": 31.2}, "ground_state": {"method": "r²SCAN+rVV10", "program": "dft", "energy_above_hull_meV_per_atom": 131, "magnetic_order": "antiferromagnetic"}, "notes_on_the_results": {"notes": ["Every transition is moved up by 0.56 eV, which makes the least direct gap 1.49 eV, as in HSE06. That is also its band gap.", "The transition across r²SCAN+rVV10's least direct gap is forbidden or nearly so: its Kane energy 2|p|²/m is under 0.01 eV. The first transition at that point whose mean Kane energy is 1 eV or more lies 2.83 eV higher.", "Some polarisation reaches 1 per μm at 1.49 eV, and at 1.98 eV all of them do, a spread of 0.49 eV. The first polarisation lies at 37° from c and the last along b, 90° apart.", "Up to 8 eV, the mean ε₂, smoothed by 0.1 eV, has peaks of 6.5 at 1.8 eV, 2.7 at 3.3 eV, 4.3 at 5.1 eV and 5.1 at 6.3 eV.", "Light of 589 nm lies above the direct gap, so the index there is the real part of a complex one, which we haven't tested and which can change fast with the wavelength. The mean index doesn't rise from 656 nm to 486, where it is 2.37 and 2.16, so it has no Abbe number.", "Sunlight (AM1.5G) offers 29.4 mA/cm² above the band gap of 1.49 eV, of which a film 500 nm thick on a mirror, with no reflection at its front, absorbs 28.5. With only the radiative loss of a perfect absorber with that gap, a film's efficiency would be 31.2%.", "In a magnet one shift for all transitions is crude, and those within an ion's own shell, which colour many such crystals, are missing. Its magnetic order, with its orbitals, has less symmetry than the given structure, and so adds to any difference between polarisations. Domains, or warmth, would average that part out. Local fields would lower the index and the absorption most for light polarised perpendicular to its layers. In our tests on four layered semiconductors, that index less the one within the layers was 0.2 to 0.6 too high, so a large birefringence may be half the real one, and a small one many times too small or of the wrong sign. With uranium, spin–orbit coupling could lower the edge by anything from almost nothing to about 1.2 eV, and no value from this spectrum is corrected for that. If p, d or f levels of uranium form a band edge, spin–orbit coupling mixes them, which can brighten a weak or forbidden transition, though not one that parity forbids, and can shrink the spread between polarisations. r²SCAN+rVV10 misplaces the f levels of uranium, so the transitions from or to them are unreliable."]}, "run_times": {"this_property": ["HSE06 single point with band energies, 2 runs (16 atoms, 18 k-points, bands at 8 k-points, spin-polarised): 7.9 to 11 min each on 32 vCPUs (Intel Xeon).", "PBEsol+U single point, 2 runs (16 atoms, 4 k-points, spin-polarised): 18 to 55 s each on 4 vCPUs (Intel Xeon).", "PBEsol+U search for the lowest filling of the orbitals (16 atoms, 4 k-points, spin-polarised, light settings): 3.6 min on 4 vCPUs (Intel Xeon).", "r²SCAN+rVV10 single point with independent-particle optics, 2 runs (16 atoms, 96 k-points, spin-polarised): 4.0 min (1 k-point for the optics, 52 empty bands) and 32 min (122 empty bands, k·p interpolation between the k-points) on 16 vCPUs (Intel Xeon).", "Together these used 20 vCPU-hours."]}}